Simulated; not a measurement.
{"material": "amorphous Zn₀.₉Hf₀.₁O₁.₁ on 4H-SiC", "family": "amorphous insulators on GaN and silicon carbide", "design": {"channel": "4H-SiC", "host": "Zn", "guest": "Hf", "share": 0.1, "nitrogen": 0}, "what": "one cell of amorphous Zn₀.₉Hf₀.₁O₁.₁", "formula": "Hf6Zn58O70", "method": "Quenched from the melt with the learned potential PET-MAD, which also gave the vibrations, and relaxed with its cell in r²SCAN (our DFT code). The gap with vibrations is from one snapshot, so its difference from the gap at rest is noisy. A gap is at Γ. It passes over one filled level for every 20 anions, and up to as many empty ones that are spread over fewer than ten atoms. The optical permittivity is from r²SCAN in VASP.", "check_against_measurements": {"summary": "Barriers for holes were compared with 18 photoemission values from three groups, mostly of simple oxides on GaN. A change of insulator within one group's values was 0.63 eV off, against 1.03 eV for predicting no change, but among the metal oxides alone it was hardly better than predicting no change. Barriers for electrons failed the same check (1.6 eV off, no better than no change), and oxynitrides, the interface's own dipole and the other properties are unchecked.", "properties": {"barrier for holes": {"bar": "missed, with an error in a change of 0.63 eV, where 0.5 was allowed and predicting no change gives 1.03", "least_change_taken_as_resolved": "0.65 eV"}}, "failed": {"barrier for electrons": "an error in a change of 1.63 eV, against a bar of 0.50 and 1.60 for predicting no change"}}, "known_limit": "Against 12 measured cases on GaN and SiC, ten of this method's conduction edges were within about 0.8 eV, as often high as low. MgO's was about 3 eV too low, and that of an oxide of Al and Ti 1.5 eV too high. So a change in the barrier for electrons between insulators was no better than predicting none.", "caveats": ["By our own rule, a cell is partly crystallised if its cations' strongest Bragg peak is over half a perfect crystal's. Glassy ones have 0.15 to 0.4 of it, and some lie between.", "The hybrid's gaps of these glasses can miss those of real films by about 2 eV either way. Silica's is 9.9 eV against a measured 8.9 (Afanas'ev and Stesmans, 2000), and MgO's barriers on GaN are 2.3 eV for holes and 0.1 for electrons, against a measured 1.2 and 2.8 (Supardan and colleagues, 2019)."], "quench_ps": 15.9, "partly_crystallised": false, "density_g_cm3": 5.997, "optical_permittivity_zz": 4.278, "gap_ev": {"r2scan": 1.68, "hse06": 2.888, "dielectric_dependent_pbe0": 3.453, "dielectric_dependent_pbe0_with_vibrations": 3.255}, "cations": {"Hf": {"anions_around": 5.833, "median_bond_angstrom": 2.103}, "Zn": {"anions_around": 4.0, "median_bond_angstrom": 1.986}}, "largest_force_left_ev_angstrom": 0.027, "structure_from_learned_potential": {"lattice_angstrom": [[11.818, 0.0, 0.0], [0.0, 11.818, 0.0], [0.0, 0.0, 11.818]], "sites_fractional": [["Hf", 0.9181, 0.8119, 0.7783], ["O", 0.9419, 0.2156, 0.8264], ["O", 0.3104, 0.6355, 0.6072], ["Zn", 0.5181, 0.518, 0.2304], ["O", 0.7748, 0.2974, 0.0075], ["O", 0.2327, 0.7648, 0.4127], ["O", 0.6472, 0.9469, 0.3195], ["O", 0.2175, 0.2664, 0.3374], ["Zn", 0.3198, 0.3848, 0.2818], ["Zn", 0.6311, 0.5308, 0.4643], ["O", 0.4979, 0.5567, 0.0693], ["O", 0.9053, 0.9753, 0.2093], ["O", 0.563, 0.6831, 0.6936], ["O", 0.0736, 0.869, 0.522], ["Zn", 0.3937, 0.8411, 0.1852], ["O", 0.8524, 0.8174, 0.6226], ["O", 0.3993, 0.0651, 0.7536], ["Hf", 0.3884, 0.2094, 0.8546], ["Zn", 0.5153, 0.0268, 0.3991], ["O", 0.1701, 0.1516, 0.1277], ["O", 0.5431, 0.188, 0.4539], ["O", 0.5823, 0.161, 0.1184], ["Zn", 0.5357, 0.425, 0.7197], ["Hf", 0.1694, 0.7382, 0.5858], ["Zn", 0.3339, 0.6663, 0.3167], ["Zn", 0.5759, 0.0944, 0.7252], ["Zn", 0.4797, 0.2854, 0.0838], ["Zn", 0.1857, 0.314, 0.0704], ["O", 0.5168, 0.8724, 0.082], ["Zn", 0.798, 0.7026, 0.0231], ["Zn", 0.9373, 0.2682, 0.0073], ["O", 0.3818, 0.0663, 0.9714], ["Zn", 0.0606, 0.4883, 0.6331], ["O", 0.8532, 0.5529, 0.002], ["Zn", 0.5669, 0.2165, 0.2838], ["O", 0.4788, 0.3539, 0.2318], ["Zn", 0.7838, 0.4369, 0.0862], ["O", 0.0521, 0.6177, 0.54], ["O", 0.1511, 0.4844, 0.7701], ["Hf", 0.019, 0.1144, 0.2109], ["Zn", 0.2308, 0.0188, 0.0351], ["O", 0.9744, 0.1096, 0.6146], ["Zn", 0.5062, 0.7093, 0.0149], ["Zn", 0.6994, 0.1433, 0.007], ["Zn", 0.2864, 0.4118, 0.7221], ["Zn", 0.2671, 0.1069, 0.2696], ["Zn", 0.0147, 0.0722, 0.8851], ["O", 0.4551, 0.9495, 0.535], ["O", 0.9547, 0.4008, 0.3975], ["O", 0.5242, 0.3128, 0.9248], ["Zn", 0.9532, 0.2726, 0.5134], ["Zn", 0.3804, 0.5172, 0.518], ["Zn", 0.6049, 0.7837, 0.3691], ["O", 0.8812, 0.9583, 0.4378], ["O", 0.6863, 0.4613, 0.7851], ["O", 0.4098, 0.4991, 0.8004], ["O", 0.5338, 0.4468, 0.5546], ["Zn", 0.5461, 0.8432, 0.6423], ["O", 0.705, 0.0668, 0.613], ["O", 0.8164, 0.674, 0.7815], ["Zn", 0.8707, 0.5305, 0.8488], ["Zn", 0.4317, 0.4584, 0.9588], ["Zn", 0.6482, 0.8897, 0.9134], ["O", 0.065, 0.7569, 0.1966], ["O", 0.1809, 0.8756, 0.9645], ["O", 0.067, 0.3611, 0.9651], ["O", 0.6122, 0.6172, 0.3311], ["Zn", 0.6622, 0.8917, 0.1631], ["O", 0.274, 0.8587, 0.6656], ["Zn", 0.1603, 0.6052, 0.1639], ["Zn", 0.6791, 0.3196, 0.8716], ["Zn", 0.7907, 0.0381, 0.3219], ["O", 0.5716, 0.9304, 0.7814], ["Zn", 0.1137, 0.5105, 0.9226], ["Zn", 0.4157, 0.9323, 0.8571], ["O", 0.8049, 0.2711, 0.5996], ["O", 0.4979, 0.256, 0.7147], ["Hf", 0.8377, 0.129, 0.7209], ["O", 0.139, 0.6399, 0.0008], ["O", 0.761, 0.4591, 0.2393], ["O", 0.2744, 0.9469, 0.1804], ["O", 0.3809, 0.521, 0.3536], ["O", 0.3329, 0.3168, 0.0027], ["O", 0.2007, 0.0993, 0.5448], ["O", 0.7189, 0.979, 0.027], ["O", 0.3966, 0.7631, 0.8856], ["Zn", 0.8385, 0.3229, 0.2949], ["O", 0.6546, 0.7283, 0.9445], ["Zn", 0.7551, 0.9313, 0.5415], ["Zn", 0.6999, 0.1957, 0.4976], ["Zn", 0.737, 0.6902, 0.6146], ["Zn", 0.9246, 0.5528, 0.4477], ["O", 0.1795, 0.445, 0.1924], ["Zn", 0.0589, 0.7842, 0.0327], ["O", 0.2482, 0.2606, 0.7829], ["O", 0.121, 0.014, 0.3205], ["O", 0.0741, 0.7681, 0.7414], ["Hf", 0.0419, 0.0314, 0.478], ["Zn", 0.1795, 0.8899, 0.7983], ["O", 0.7009, 0.1577, 0.8314], ["Zn", 0.4633, 0.2845, 0.5517], ["O", 0.8854, 0.9803, 0.7993], ["O", 0.654, 0.804, 0.5213], ["O", 0.3018, 0.6991, 0.1561], ["Zn", 0.1391, 0.1608, 0.6917], ["O", 0.8844, 0.6917, 0.3664], ["O", 0.9642, 0.2771, 0.1853], ["O", 0.9296, 0.4467, 0.7318], ["Zn", 0.4034, 0.6609, 0.7446], ["Zn", 0.4675, 0.0415, 0.1155], ["O", 0.7769, 0.5476, 0.5393], ["O", 0.9149, 0.8137, 0.9621], ["Zn", 0.2088, 0.2681, 0.5], ["O", 0.4304, 0.0914, 0.2727], ["O", 0.0848, 0.3185, 0.6039], ["Zn", 0.7884, 0.4258, 0.6498], ["O", 0.9798, 0.164, 0.3792], ["Zn", 0.7667, 0.619, 0.2683], ["Zn", 0.0497, 0.3366, 0.7926], ["Zn", 0.9155, 0.8085, 0.2466], ["Zn", 0.1695, 0.8581, 0.277], ["Zn", 0.076, 0.3598, 0.2915], ["Zn", 0.934, 0.7939, 0.4811], ["O", 0.9636, 0.0979, 0.0361], ["Zn", 0.2758, 0.7361, 0.9922], ["Zn", 0.3627, 0.8452, 0.4617], ["Zn", 0.8783, 0.9567, 0.041], ["O", 0.4477, 0.7927, 0.3315], ["O", 0.3216, 0.3666, 0.565], ["O", 0.1485, 0.0478, 0.8089], ["O", 0.7381, 0.1961, 0.3322], ["Zn", 0.3209, 0.0138, 0.6206], ["O", 0.7697, 0.7609, 0.1744], ["Zn", 0.654, 0.6274, 0.817]]}, "structure_after_r2scan": {"lattice_angstrom": [[12.118, -0.018, -0.02], [-0.018, 11.587, -0.104], [-0.02, -0.104, 11.8]], "sites_fractional": [["Hf", 0.919, 0.8107, 0.7758], ["O", 0.937, 0.2181, 0.8263], ["O", 0.3061, 0.6338, 0.6079], ["Zn", 0.5114, 0.5214, 0.2327], ["O", 0.7776, 0.2965, 0.0072], ["O", 0.2316, 0.7648, 0.4137], ["O", 0.6484, 0.946, 0.3232], ["O", 0.217, 0.2649, 0.3358], ["Zn", 0.3195, 0.3821, 0.2809], ["Zn", 0.6294, 0.5283, 0.4641], ["O", 0.4916, 0.5621, 0.0732], ["O", 0.9053, 0.9761, 0.2065], ["O", 0.5522, 0.6836, 0.6952], ["O", 0.0736, 0.8671, 0.5196], ["Zn", 0.3958, 0.8458, 0.1961], ["O", 0.8571, 0.8169, 0.6189], ["O", 0.3996, 0.0624, 0.7557], ["Hf", 0.392, 0.2108, 0.855], ["Zn", 0.5149, 0.0244, 0.4006], ["O", 0.1695, 0.151, 0.1261], ["O", 0.5472, 0.1888, 0.454], ["O", 0.584, 0.1623, 0.1196], ["Zn", 0.5349, 0.4275, 0.7212], ["Hf", 0.1673, 0.7364, 0.583], ["Zn", 0.3299, 0.6656, 0.319], ["Zn", 0.5787, 0.0961, 0.7248], ["Zn", 0.482, 0.2881, 0.084], ["Zn", 0.1884, 0.3118, 0.0653], ["O", 0.5169, 0.8729, 0.0926], ["Zn", 0.7965, 0.7037, 0.0219], ["Zn", 0.9376, 0.2694, 0.0082], ["O", 0.3839, 0.0671, 0.9734], ["Zn", 0.0597, 0.4878, 0.6322], ["O", 0.8515, 0.5507, 0.0028], ["Zn", 0.5691, 0.2169, 0.2853], ["O", 0.4772, 0.3535, 0.234], ["Zn", 0.7868, 0.4359, 0.0927], ["O", 0.0521, 0.6143, 0.5355], ["O", 0.1481, 0.4812, 0.7684], ["Hf", 0.0215, 0.1123, 0.2082], ["Zn", 0.2345, 0.0206, 0.0345], ["O", 0.9695, 0.1072, 0.6116], ["Zn", 0.5083, 0.7144, 0.0165], ["Zn", 0.6995, 0.1445, 0.0084], ["Zn", 0.2844, 0.4139, 0.7212], ["Zn", 0.269, 0.1051, 0.2689], ["Zn", 0.0139, 0.074, 0.8812], ["O", 0.4552, 0.9505, 0.5388], ["O", 0.9598, 0.3978, 0.3992], ["O", 0.5261, 0.3163, 0.9271], ["Zn", 0.9532, 0.2697, 0.5147], ["Zn", 0.3816, 0.5163, 0.5192], ["Zn", 0.6008, 0.7841, 0.3727], ["O", 0.8838, 0.9546, 0.4333], ["O", 0.6855, 0.4623, 0.7835], ["O", 0.4077, 0.4985, 0.8006], ["O", 0.5318, 0.4483, 0.5554], ["Zn", 0.5479, 0.844, 0.6416], ["O", 0.7055, 0.0642, 0.6124], ["O", 0.8095, 0.6766, 0.7783], ["Zn", 0.8626, 0.5308, 0.8483], ["Zn", 0.4286, 0.462, 0.96], ["Zn", 0.6541, 0.8916, 0.9095], ["O", 0.0621, 0.7561, 0.1926], ["O", 0.1799, 0.8775, 0.963], ["O", 0.0685, 0.3582, 0.9639], ["O", 0.611, 0.6163, 0.3315], ["Zn", 0.6631, 0.8922, 0.1645], ["O", 0.2709, 0.8592, 0.663], ["Zn", 0.1584, 0.6061, 0.1634], ["Zn", 0.6783, 0.322, 0.8741], ["Zn", 0.7938, 0.0371, 0.3208], ["O", 0.5729, 0.9323, 0.7835], ["Zn", 0.116, 0.5089, 0.9221], ["Zn", 0.4198, 0.9316, 0.8581], ["O", 0.8067, 0.2708, 0.5979], ["O", 0.501, 0.2545, 0.7149], ["Hf", 0.8363, 0.1287, 0.7189], ["O", 0.1453, 0.6411, 0.0], ["O", 0.7652, 0.4567, 0.246], ["O", 0.2757, 0.9478, 0.1805], ["O", 0.3805, 0.5205, 0.355], ["O", 0.3355, 0.3184, 0.0035], ["O", 0.1988, 0.0976, 0.5445], ["O", 0.7211, 0.978, 0.029], ["O", 0.396, 0.7653, 0.8909], ["Zn", 0.8436, 0.3189, 0.298], ["O", 0.6539, 0.7291, 0.9464], ["Zn", 0.7595, 0.9294, 0.5353], ["Zn", 0.7001, 0.1947, 0.4979], ["Zn", 0.7446, 0.69, 0.6109], ["Zn", 0.9228, 0.5509, 0.4447], ["O", 0.1807, 0.445, 0.1936], ["Zn", 0.0593, 0.7836, 0.0275], ["O", 0.2574, 0.2598, 0.781], ["O", 0.1193, 0.0113, 0.3173], ["O", 0.072, 0.7679, 0.7386], ["Hf", 0.0428, 0.0307, 0.4761], ["Zn", 0.179, 0.8901, 0.7968], ["O", 0.7025, 0.1577, 0.8309], ["Zn", 0.4628, 0.2826, 0.5522], ["O", 0.884, 0.9795, 0.7994], ["O", 0.6561, 0.801, 0.5246], ["O", 0.2962, 0.7048, 0.1623], ["Zn", 0.1432, 0.1665, 0.6925], ["O", 0.8852, 0.6891, 0.3625], ["O", 0.9657, 0.2779, 0.185], ["O", 0.928, 0.4526, 0.7286], ["Zn", 0.3986, 0.663, 0.7464], ["Zn", 0.4691, 0.0436, 0.1163], ["O", 0.7753, 0.5441, 0.5337], ["O", 0.9163, 0.8099, 0.9596], ["Zn", 0.2082, 0.2681, 0.4981], ["O", 0.4306, 0.09, 0.2749], ["O", 0.0856, 0.3142, 0.6052], ["Zn", 0.7873, 0.4274, 0.6495], ["O", 0.9798, 0.1623, 0.3766], ["Zn", 0.7622, 0.6209, 0.2704], ["Zn", 0.04, 0.3396, 0.7914], ["Zn", 0.9158, 0.8072, 0.244], ["Zn", 0.1709, 0.855, 0.2715], ["Zn", 0.0772, 0.3613, 0.2897], ["Zn", 0.9372, 0.7919, 0.4783], ["O", 0.9673, 0.0956, 0.0334], ["Zn", 0.2778, 0.7425, 0.9986], ["Zn", 0.3601, 0.8412, 0.4722], ["Zn", 0.8773, 0.9569, 0.0386], ["O", 0.4457, 0.7926, 0.3407], ["O", 0.323, 0.363, 0.5641], ["O", 0.1432, 0.0501, 0.8042], ["O", 0.739, 0.1958, 0.3335], ["Zn", 0.3197, 0.0171, 0.6221], ["O", 0.7697, 0.7612, 0.1747], ["Zn", 0.6497, 0.6334, 0.8117]]}, "run_times": ["r²SCAN and HSE06 on the channel's crystal in our DFT code (8 atoms): 8 s on 16 vCPUs (Intel Xeon).", "melt, quench and vibrations of the glass with PET-MAD, 6 runs (134 atoms): 1,139 to 3,505 s each on 4 vCPUs (AMD EPYC, Intel Xeon).", "r²SCAN relaxation of the glass in our DFT code, 6 runs (134 atoms): 157 to 312 s each on 16 vCPUs (AMD EPYC, Intel Xeon).", "levels of the glass in our DFT code, once with HSE06 and twice with dielectric-dependent PBE0, 6 runs (134 atoms): 590 to 1,061 s each on 16 vCPUs (AMD EPYC, Intel Xeon).", "melt and quench of the insulator on the channel with PET-MAD, 10 runs (306 atoms): 820 to 2,465 s each on 16 vCPUs (AMD EPYC, Intel Xeon).", "r²SCAN relaxation of the stack in our DFT code, 10 runs (402 atoms): 261 to 783 s each on 16 vCPUs (AMD EPYC, Intel Xeon)."]}